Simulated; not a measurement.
{"material": "amorphous Zn₁₉Te₈₁ oxide", "nominal_atomic_percent": {"O": 64.41, "Te": 28.83, "Zn": 6.76}, "how_its_cells_were_made": "The learned potential PET-MAD-S 1.6 cooled 6 melts of about 101 atoms (starting temperature 2500 to 3000 K) at 55 to 67 K/ps, with its pressure corrected to DFT's, to 45% of their starting temperature, and then to 300 K in a few ps. VASP, in r²SCAN+rVV10 without spin, then relaxed each glass's atoms and volume at 0 K. Springs kept the hot anions from pairing. So fast a quench leaves more disorder than a real glass has, and the composition may really crystallise or unmix.", "cell": "Number 4 of 6. One cell's values scatter about the glass's.", "atoms_in_the_cell": {"O": 64, "Te": 29, "Zn": 6}, "structure": {"method": "A learned potential's quench, last relaxed in r²SCAN+rVV10 by our DFT code.", "cubic_cell_side_angstrom": 11.576, "positions_angstrom": {"O": [[3.42, 2.83, 1.14], [5.31, 0.99, 0.34], [8.49, 4.39, 10.25], [7.71, 0.28, 10.33], [4.22, 9.69, 1.41], [7.39, 5.14, 5.47], [6.66, 3.52, 8.04], [1.27, 2.85, 10.82], [5.64, 10.15, 4.34], [7.26, 10.67, 1.23], [9.66, 6.77, 9.09], [4.28, 6.13, 4.66], [11.27, 3.65, 3.01], [11.22, 5.63, 7.13], [3.75, 1.64, 7.48], [6.43, 1.01, 3.98], [8.92, 8.78, 11.28], [7.51, 5.02, 1.64], [0.35, 6.47, 3.08], [0.32, 2.46, 8.36], [11.56, 9.55, 10.22], [5.86, 9.47, 8.52], [0.85, 10.51, 7.37], [4.49, 4.81, 7.27], [9.88, 10.36, 1.95], [10.68, 8.55, 6.97], [4.38, 3.15, 10.22], [2.08, 3.94, 6.48], [10.56, 0.63, 4.1], [6.56, 8.09, 0.56], [8.3, 1.47, 5.61], [7.59, 2.57, 1.0], [6.25, 0.35, 7.01], [2.21, 5.87, 8.49], [1.39, 1.4, 6.06], [5.32, 7.81, 2.89], [4.24, 7.59, 7.15], [5.09, 0.47, 9.43], [1.16, 5.01, 0.87], [0.17, 5.02, 9.78], [10.52, 3.12, 5.71], [2.31, 4.16, 3.35], [9.2, 2.3, 8.66], [2.4, 0.3, 1.17], [9.37, 10.27, 8.57], [6.42, 7.75, 5.39], [1.76, 6.85, 10.9], [11.21, 0.59, 9.95], [4.83, 5.59, 1.5], [3.89, 0.37, 5.25], [2.28, 1.58, 3.6], [10.01, 1.61, 1.53], [2.27, 11.42, 9.3], [1.65, 8.14, 6.06], [5.71, 3.51, 3.1], [10.01, 6.11, 0.31], [6.68, 6.72, 8.4], [2.62, 9.51, 11.11], [9.04, 7.5, 5.42], [9.44, 5.52, 3.62], [8.52, 2.96, 3.48], [8.69, 10.23, 5.77], [2.86, 10.24, 3.48], [2.67, 7.17, 2.02]], "Te": [[8.14, 9.01, 1.4], [11.21, 5.1, 4.17], [0.45, 9.47, 5.86], [8.66, 6.33, 10.68], [2.9, 5.71, 6.7], [1.95, 4.92, 10.6], [6.15, 11.09, 10.94], [3.59, 1.69, 11.13], [9.04, 3.58, 1.69], [5.17, 7.76, 8.78], [6.92, 2.72, 4.55], [5.96, 3.94, 1.25], [1.67, 2.78, 2.25], [4.7, 7.72, 1.08], [4.64, 11.41, 7.68], [8.77, 8.82, 6.97], [10.16, 1.31, 5.89], [9.89, 10.64, 10.29], [11.07, 2.48, 10.05], [0.92, 6.92, 1.22], [2.3, 10.08, 1.52], [0.02, 6.62, 8.62], [2.97, 2.16, 5.44], [7.63, 2.79, 9.5], [4.66, 8.02, 4.75], [7.8, 6.57, 4.33], [1.75, 9.64, 9.44], [4.46, 11.38, 3.5], [9.21, 0.37, 2.69]], "Zn": [[6.43, 5.3, 7.11], [1.37, 0.83, 7.91], [4.66, 3.15, 8.32], [0.21, 3.8, 7.01], [3.55, 5.51, 2.98], [7.05, 11.22, 5.4]]}}, "density": {"method": "The volume that VASP's r²SCAN+rVV10 gave after the learned potential's quench.", "known_error": "It was 4% from the measured density (root mean square) in 45 oxide glasses and dense films.", "g_per_cm3": 5.48}, "thermal_conductivity": {"method": "Calculated by the harmonic theory of Allen and Feldman, in r²SCAN+rVV10 without spin, by our plane-wave PAW DFT code. That relaxed the cell's atoms again at its volume, to 0.003 eV/Å, and found its force constants by perturbation theory, at 500 eV and Γ. They were interpolated to 4×4×4 wavevectors, with the long-ranged forces of the Born charges. A mode's diffusivity sums its couplings to the others by the heat flux, and we gave that sum's delta function a Gaussian's standard deviation of 0.88 meV, which is four spacings of the lower half of the modes. The modes have Bose–Einstein statistics, and the structure is frozen at every temperature. Anharmonicity, the long free paths of sound waves, any electrons' heat and a film's interfaces are left out.", "known_error": "It usually reads low, and it failed its check on films. For about 55 bulk oxide glasses at room temperature, it gave a median 0.8 of the measured value, and 0.65 to 1.1 for eight in ten. About a quarter of those were measured as diffusivities, which we multiplied by our own heat capacities. For 19 oxide and nitride films the median was 0.8 too, but that range was 0.5 to 1.6, and it predicted the changes between one laboratory's films no better than assuming none. In–Zn and In–Ga–Zn oxides read 0.45 to 0.75, and no oxide of Hf or Zr could be checked. Other temperatures are nearly unchecked, and the cold values can be much lower still, as Si₃N₄'s was at 100 K.", "at_300_k_w_per_m_k": 0.518, "along_x_y_and_z_at_300_k_w_per_m_k": [0.506, 0.572, 0.477], "by_temperature_w_per_m_k": {"100 K": 0.313, "150 K": 0.394, "200 K": 0.45, "250 K": 0.49, "300 K": 0.518, "400 K": 0.555, "500 K": 0.576, "600 K": 0.588}}, "dielectric_response": {"method": "Perturbation theory in r²SCAN+rVV10 by our DFT code, on a shifted 2×2×2 mesh, with the ions' part from the harmonic modes at Γ. One soft mode can dominate that part in a cell.", "known_error": "These weren't themselves checked against measurements. In 356 oxide cells both constants were a median 2% above those of a method in VASP, whose static constant erred by about 25% against measured oxides. That one was 1.6 to 1.8 times too high for five of nine films with much La or Zr, and only 0.4 to 0.6 of the four highest measured constants, those of Nb₂O₅, SrTa₂O₆, LaLuO₃ and a bismuth borate.", "electronic_dielectric_constant": 4.47, "static_dielectric_constant": 26.2, "mean_born_charges_e": {"O": -2.16, "Te": 4.28, "Zn": 2.3}}, "run_times": ["r²SCAN+rVV10 relaxation, perturbation theory with a field and Allen–Feldman sums in our DFT code (99 atoms): 821 s on 16 vCPUs (AMD EPYC)."]}